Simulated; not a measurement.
{"formula": "Rb3KTh2Te6", "space_group": "C2/m", "property": "electric field gradients and quadrupole couplings", "method": {"name": "r²SCAN+rVV10", "program": "dft", "known_error": "In our tests on 74 crystals, 83 quadrupole couplings of various elements lay typically 10% from the measured ones, and within 25% four times in five, though small ones can be far off."}, "notes": ["The gradients are for atoms at rest. Vzz is the tensor's principal value of largest size. A coupling is the size of eQVzz/h, for the isotope's tabulated quadrupole moment Q (Stone, IAEA, INDC(NDS)-0833, 2021). A site's number counts its element's sites in the structure's order.", "Spin–orbit coupling is left out, which can move the gradients at and beside Th and Te. In our tests it moved some heavy elements' by next to nothing, and Bi's in Bi₂Se₃ by over half.", "We haven't compared a gradient at Th with measurement, so the known error doesn't cover it.", "The remaining notes are on the crystal's structure and ground state.", "The gap in r²SCAN+rVV10 is typically 20 to 30% too narrow, by our tests.", "With spin–orbit coupling a gap in r²SCAN+rVV10 is usually too narrow, so it needn't be nearer the real one than the gap without."], "caution": "Some of these results are doubtful; see the notes after them.", "structure": {"cell": {"a": 21.588, "b": 4.674, "c": 10.139, "beta": 106.63}, "sites": [["Rb", "2a", 0, 0, 0], ["Rb", "4i", 0.345, 0, 0.6682], ["K", "2c", 0, 0, 0.5], ["Th", "4i", 0.3358, 0, 0.171], ["Te", "4i", 0.173, 0, 0.6272], ["Te", "4i", 0.1783, 0, 0.0551], ["Te", "4i", 0.4793, 0, 0.2434]], "relaxed_in": "r²SCAN+rVV10", "starting_structure": "a calculated one from the Alexandria database"}, "values": {"sites": {"Rb1": {"Vzz_1e21_V_per_m2": 5.36, "asymmetry": 0.57, "isotope": "87Rb", "quadrupole_coupling_size_MHz": 17.3, "highest_NQR_line_MHz": 9.11}, "Rb2": {"Vzz_1e21_V_per_m2": -3.08, "asymmetry": 0.88, "isotope": "87Rb", "quadrupole_coupling_size_MHz": 9.95, "highest_NQR_line_MHz": 5.59}, "K": {"Vzz_1e21_V_per_m2": 1.41, "asymmetry": 0.53, "Vzz_axis": "at 81° to its shortest bond (to Te)", "isotope": "39K", "quadrupole_coupling_size_MHz": 2.05, "highest_NQR_line_MHz": 1.07}, "Th": {"Vzz_1e21_V_per_m2": -10.4, "asymmetry": 0.86, "isotope": "229Th", "quadrupole_coupling_size_MHz": 781, "highest_NQR_line_MHz": 211}, "Te1": {"Vzz_1e21_V_per_m2": -5.58, "asymmetry": 0.27}, "Te2": {"Vzz_1e21_V_per_m2": -2.72, "asymmetry": 0.56}, "Te3": {"Vzz_1e21_V_per_m2": 3.68, "asymmetry": 0.05}}}, "ground_state": {"method": "r²SCAN+rVV10", "program": "dft", "energy_above_hull_meV_per_atom": 26, "magnetic_order": "none"}, "notes_on_the_results": {"notes": ["Where the asymmetry is near 1, Vzz's sign and axis say little."]}, "run_times": {"this_property": ["r²SCAN+rVV10 single point with electric field gradients (12 atoms, 96 k-points): 19 s on 16 vCPUs (Intel Xeon)."]}}